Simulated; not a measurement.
{"formula": "Ba2Zn3Al4Si", "space_group": "P-4m2", "property": "orbital make-up of the electronic states", "method": {"name": "r²SCAN, with Löwdin's projections of the states", "program": "our DFT code", "known_error": "In our tests on 61 crystals, our DFT code and VASP agreed within 0.05 eV on a centre and 1 point on a share nine times in ten, but another choice of orbitals often changes a share by 10 to 60% of itself, and typically moves a centre by 0.1 eV, or by 0.3 for an early metal's d and 0.7 for a metal's p."}, "notes": ["Our DFT code projects the states on free atoms' orbitals, made orthogonal by Löwdin's method, and our own script averages over energy, so counts and shares are approximate.", "A shell's centre is the mean energy of the middle 80% of its filled states, over all its element's atoms, and its marks are the means around their 10% and 90% points. Its count includes its share of the bonds, so a formally empty shell has one too.", "In our tests against measurement (in arXiv:1505.05245 and arXiv:2007.11150), r²SCAN put the d states of Zn and Cd 1.6 to 3.2 eV too high.", "Energies are from the Fermi level, and states are counted down to −17 eV. A shell may have gaps between its marks, so its centre is a mean and needn't be a level. Weight in a distant band can pull a mark far out, and the centre too.", "Densities of states are of both spins, and are converged to about 5%, except beside narrow peaks and in dips. Those at the Fermi level are averaged over about 0.1 eV, so beside a steep edge they take in its tail.", "The rest of the states lies in shells that aren't named, such as most elements' outer s, or in no orbital, as between the atoms. Most metals' empty p shells aren't projected on, so their neighbours' counts and shares take in part of that weight.", "The empty d shell of Ba is projected on for the shares, and not for the counts.", "The d shell of Ba is wide enough to take in part of the neighbours' states, so its weight at the Fermi level can be too high.", "These states are calculated without spin–orbit coupling, which would split Ba 5p."], "structure": {"cell": {"a": 4.457, "c": 11.121}, "sites": [["Ba", "2g", 0, 0.5, 0.2437], ["Zn", "1a", 0, 0, 0], ["Zn", "2g", 0, 0.5, 0.6314], ["Al", "1c", 0.5, 0.5, 0.5], ["Al", "1d", 0, 0, 0.5], ["Al", "2g", 0, 0.5, 0.8753], ["Si", "1b", 0.5, 0.5, 0]], "relaxed_in": "r²SCAN", "starting_structure": "a calculated one from the Alexandria database"}, "values": {"filled_shells": {"Ba 5p": {"electrons_per_atom": 5.9, "centre_eV": -13.29, "lower_mark_eV": -13.5, "upper_mark_eV": -12.1}, "Zn 3d": {"electrons_per_atom": 10.0, "centre_eV": -7.38, "lower_mark_eV": -7.6, "upper_mark_eV": -7.2}, "Al 3p": {"electrons_per_atom": 2.8, "centre_eV": -2.58, "lower_mark_eV": -7.7, "upper_mark_eV": -0.5}, "Si 3p": {"electrons_per_atom": 3.2, "centre_eV": -3.2, "lower_mark_eV": -6.7, "upper_mark_eV": -0.8}}, "states_at_the_fermi_level_per_eV_per_atom": 0.32, "mean_states_per_eV_per_atom_in_ranges_from_the_fermi_level": {"−1.5 to 0 eV": 0.48, "−0.3 to 0 eV": 0.38, "0 to 0.3 eV": 0.31, "0 to 1.5 eV": 0.28}, "shares_at_the_fermi_level_percent": {"Al 3p": 47, "Ba 5d": 28, "Si 3p": 5, "Zn 3d": 1, "the rest": 20}, "states_at_the_fermi_level_per_eV_per_atom_of_its_element": {"Ba 5d": 0.44, "Zn 3d": 0.01, "Al 3p": 0.37, "Si 3p": 0.15}}, "ground_state": {"method": "r²SCAN", "program": "our DFT code", "energy_above_hull_meV_per_atom": 46, "magnetic_order": "none"}, "notes_on_the_results": {"notes": ["Within 1.5 eV of the Fermi level the density of states, per eV and atom and averaged over about 0.1 eV, is highest (0.66) at −0.70 eV. It stays above half of that from −1.43 to −0.08 eV. Within 1.5 eV of the Fermi level it is lowest (0.20) at +0.70 eV."]}, "run_times": {"this_property": ["Our DFT code, r²SCAN single point with density of states, 2 runs (10 atoms, 256 k-points, 1,350-point k-mesh for the density of states): 26 s each on 16 vCPUs (AMD EPYC).", "Of these, the runs added for the analysis of the shells (methods run: r²SCAN) used 6.9 vCPU-minutes.", "Of these, the runs added for the analysis of the Fermi level (methods run: r²SCAN) used 6.9 vCPU-minutes.", "A calculation may also rest on runs that weren't added for it."]}}